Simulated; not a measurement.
{"formula": "WRhPt", "space_group": "Imm2", "property": "orbital make-up of the electronic states", "method": {"name": "r²SCAN, with Löwdin's projections of the states", "program": "our DFT code", "known_error": "In our tests on 61 crystals, our DFT code and VASP agreed within 0.05 eV on a centre and 1 point on a share nine times in ten, but another choice of orbitals often changes a share by 10 to 60% of itself, and typically moves a centre by 0.1 eV, or by 0.3 for an early metal's d and 0.7 for a metal's p."}, "notes": ["Our DFT code projects the states on free atoms' orbitals, made orthogonal by Löwdin's method, and our own script averages over energy, so counts and shares are approximate.", "A shell's centre is the mean energy of the middle 80% of its filled states, over all its element's atoms, and its marks are the means around their 10% and 90% points. Its count includes its share of the bonds, so a formally empty shell has one too.", "Energies are from the Fermi level, and states are counted down to −12 eV, or −17 for W 5d. A shell may have gaps between its marks, so its centre is a mean and needn't be a level. Weight in a distant band can pull a mark far out, and the centre too.", "Densities of states are of both spins, and are converged to about 5%, except beside narrow peaks and in dips. Those at the Fermi level are averaged over about 0.1 eV, so beside a steep edge they take in its tail.", "The rest of the states lies in shells that aren't named, such as most elements' outer s, or in no orbital, as between the atoms. Most metals' empty p shells aren't projected on, so their neighbours' counts and shares take in part of that weight.", "These states are calculated without spin–orbit coupling, which would split Pt 5d and W 5d."], "values": {"filled_shells": {"W 5d": {"electrons_per_atom": 4.8, "centre_eV": -3.2, "lower_mark_eV": -6.2, "upper_mark_eV": -0.7}, "Rh 4d": {"electrons_per_atom": 8.2, "centre_eV": -2.92, "lower_mark_eV": -5.8, "upper_mark_eV": -0.8}, "Pt 5d": {"electrons_per_atom": 8.8, "centre_eV": -4.17, "lower_mark_eV": -6.2, "upper_mark_eV": -1.3}}, "states_at_the_fermi_level_per_eV_per_atom": 0.53, "mean_states_per_eV_per_atom_in_ranges_from_the_fermi_level": {"−1.5 to 0 eV": 1.01, "−0.3 to 0 eV": 0.66, "0 to 0.3 eV": 0.49, "0 to 1.5 eV": 0.51}, "shares_at_the_fermi_level_percent": {"W 5d": 40, "Rh 4d": 30, "Pt 5d": 19, "the rest": 12}, "states_at_the_fermi_level_per_eV_per_atom_of_its_element": {"W 5d": 0.63, "Rh 4d": 0.48, "Pt 5d": 0.3}}, "structure": {"cell": {"a": 2.744, "b": 3.874, "c": 8.316}, "sites": [["W", "2a", 0, 0, 0], ["Rh", "2a", 0, 0, 0.3414], ["Pt", "2a", 0, 0, 0.6686]], "relaxed_in": "r²SCAN", "starting_structure": "a calculated one from the Alexandria database"}, "ground_state": {"method": "r²SCAN", "program": "our DFT code", "energy_above_hull_meV_per_atom": 0, "magnetic_order": "none"}, "notes_on_the_results": {"notes": ["Within 1.5 eV of the Fermi level the density of states, per eV and atom and averaged over about 0.1 eV, is highest (1.48) at −1.15 eV. Within 1.5 eV of the Fermi level it is lowest (0.42) at +1.15 eV."]}, "run_times": {"this_property": ["Our DFT code, r²SCAN single point with density of states (3 atoms, 14×14×14 k-mesh, 25×25×25 k-mesh for the density of states): 29 s on 16 vCPUs (AMD EPYC)."]}}